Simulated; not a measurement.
{"formula": "Tl2PbMo2O8", "space_group": "R-3m", "property": "band gap", "method": {"name": "HSE06, without phonons or spin–orbit coupling, but for the values that name the coupling", "program": "dft"}, "notes": ["The change that spin–orbit coupling makes to the gap is from HSE06 made self-consistent with it.", "Coordinates of k are in the reciprocal axes of the conventional cell."], "values": {"band_gap_eV": 4.34, "gap_type": "indirect, but nearly direct", "valence_top_at": "zone-boundary point k = (0.5, 0, 0.5)", "conduction_bottom_at": "Γ", "least_direct_gap_eV": 4.36, "least_direct_gap_at": "zone-boundary point k = (0, 0, 1.5)", "band_gap_with_spin_orbit_eV": 3.92, "gap_type_with_spin_orbit": "direct, or nearly so", "least_direct_gap_with_spin_orbit_eV": 3.92}, "structure": {"cell": {"a": 6.05, "c": 21.601}, "sites": [["Tl", "6c", 0, 0, 0.1922], ["Pb", "3a", 0, 0, 0], ["Mo", "6c", 0, 0, 0.3948], ["O", "6c", 0, 0, 0.314], ["O", "18h", 0.1612, 0.8388, 0.5794]], "relaxed_in": "r²SCAN", "starting_structure": "a calculated one from the Materials Cloud three-dimensional crystals database, as copied in the data set Massive Atomic Diversity"}, "ground_state": {"method": "r²SCAN", "program": "dft", "energy_above_hull_meV_per_atom": 25, "band_gap_eV": 3.6, "band_gap_with_spin_orbit_eV": 3.19, "magnetic_order": "none"}, "notes_on_the_results": {"on_the_method": {"known_error": "In our tests on 35 oxides of early transition metals to which it gave over 4 eV, HSE06's gap was always wider than the measured one, mostly an edge of absorption, by 1.0 eV on average."}}, "run_times": {"this_property": ["HSE06 single point with band energies, 2 runs (13 atoms, 25 k-points): 13 s (bands at 2 k-points) and 15 s (bands at 5 k-points) on 16 vCPUs (AMD EPYC).", "HSE06+SOC single point with band energies (13 atoms, 25 k-points, bands at 2 k-points): 99 s on 16 vCPUs (AMD EPYC).", "Together these used 34 vCPU-minutes."]}}